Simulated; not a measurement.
{"formula": "Na2CrZrSe4", "space_group": "P2/m", "property": "band gap", "method": {"name": "HSE06, without phonons or spin–orbit coupling", "program": "dft", "known_error": "In our tests HSE06 and r²SCAN disagreed on which magnets are half-metals, as on Co₂MnSi and Co₂FeSi, and we have no test of one spin's gap against measurement."}, "notes": ["HSE06 exaggerates a metal's splitting of the spins, and can make a half-metal of one that really has no such gap, or no moments.", "The calculation keeps the crystal's symmetry, so it could miss a gap that needs orbitals or charges to order, or atoms to pair.", "The remaining notes are on the crystal's structure and ground state.", "Without a U, r²SCAN can turn an insulating sulfide or selenide with moments into a metal, as r²SCAN did GaV₄S₈ in our tests, though most such metals had no gap in HSE06 either.", "r²SCAN can give a metal moments that are too large, or that the real one lacks, and can choose the wrong order.", "r²SCAN puts the magnetic metals Cr, Fe and Co too low in energy beside many of their compounds, so this crystal's energy above the hull may be too high."], "caution": "The crystal's structure or ground state is in some doubt; see the notes after the results.", "values": {"band_gap_eV": 0.0, "gap_of_one_spin_eV": 1.56}, "structure": {"cell": {"a": 6.679, "b": 3.904, "c": 7.204, "beta": 107.53}, "sites": [["Na", "1a", 0, 0, 0], ["Na", "1e", 0.5, 0.5, 0], ["Cr", "1f", 0, 0.5, 0.5], ["Zr", "1g", 0.5, 0, 0.5], ["Se", "2m", 0.2359, 0, 0.7146], ["Se", "2n", 0.2503, 0.5, 0.2823]], "relaxed_in": "r²SCAN", "starting_structure": "a calculated one from the Alexandria database"}, "ground_state": {"method": "r²SCAN", "program": "dft", "energy_above_hull_meV_per_atom": 28, "band_gap_eV": 0.0, "magnetic_order": "ferromagnetic", "kind_of_order_is_decided_in_this_method": false}, "notes_on_the_results": {"notes": ["The valence and conduction bands overlap, by at least 0.33 eV.", "It is a half-metal in HSE06: the minority spin has a gap of 1.56 eV, with the Fermi level about 1.4 eV above the gap's lower edge.", "In r²SCAN it isn't a half-metal.", "The remaining notes are on the crystal's structure and ground state.", "The magnetic order is undecided, since the lowest states are too close to rank with confidence."]}, "run_times": {"this_property": ["HSE06 single point with band energies, 2 runs (8 atoms, 80 k-points, bands at 14 k-points, spin-polarised): 64 to 69 s each on 16 vCPUs (Intel Xeon).", "PBEsol+U single point, 2 runs (8 atoms, 18 k-points, spin-polarised): 10 s each on 4 vCPUs (Intel Xeon).", "PBEsol+U search for the lowest filling of the orbitals (8 atoms, 18 k-points, spin-polarised, light settings): 41 s on 4 vCPUs (Intel Xeon).", "Together these used 40 vCPU-minutes."]}}